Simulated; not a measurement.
{"formula": "Ba3(BO3)As", "space_group": "P6_3/mmc", "property": "point defect", "of": {"defect": "O on As's site"}, "method": {"name": "DD-RSH-CAM supercell at one k-point, with the atoms held where r²SCAN left them after a search in PBEsol, and corrected for its size", "program": "VASP 6.6.1, with our DFT code for the band gap and the permittivities, and pydefect 0.10.1 for the correction", "known_error": "This sort of defect wasn't checked systematically, but donors' levels deeper than 0.1 eV were 0.4 eV from measured ones on average, and anion vacancies' 0.2 eV."}, "notes": ["Charges from +1 to −1 were calculated, in a supercell of 48 atoms whose images lie 9.6 Å apart. There, at one mean-value k-point, away from Γ, VASP relaxed eleven defect structures with PBEsol, and then, with r²SCAN, the best at each charge that the defect held. A relaxation stops, often at its first step in the second functional, once it is predicted to gain under 4 meV more in the first or 8 meV in the second, and that gain is counted. One that runs out of steps may have up to 50 meV left. The size correction (after Kumagai and Oba) uses a static permittivity of 13.6 to 15.2 by axis.", "In our tests on nine oxides of Zn, Cd or main-group metals, DD-RSH-CAM's gap was always wider than the measured one, by 0.7 eV on average. So this gap may be too wide, and levels may lie nearer one edge or both than is given.", "The remaining notes are on the crystal's structure and ground state.", "The gap in r²SCAN is typically 20 to 30% too narrow, by our tests."], "caution": "Some of these results are doubtful; see the notes after them.", "structure": {"cell": {"a": 5.534, "c": 13.914}, "sites": [["Ba", "2b", 0, 0, 0.25], ["Ba", "4f", "1/3", "2/3", 0.6021], ["B", "2c", "1/3", "2/3", 0.25], ["As", "2a", 0, 0, 0], ["O", "6h", 0.4782, 0.9564, 0.25]], "relaxed_in": "r²SCAN", "starting_structure": "a measured one from the Crystallography Open Database"}, "values": {"host_band_gap_eV": 2.87, "stable_charges": [1, 0, -1], "transition_levels": [{"charges": "+1/0", "above_valence_band_eV": 1.62, "below_conduction_band_eV": 1.25}, {"charges": "0/-1", "above_valence_band_eV": 2.28, "below_conduction_band_eV": 0.59}]}, "ground_state": {"method": "r²SCAN", "program": "our DFT code", "energy_above_hull_meV_per_atom": 0, "magnetic_order": "none"}, "notes_on_the_results": {"notes": ["VASP then ran DD-RSH-CAM on three of the defect's structures and on the perfect cell, with the atoms held. Those are the states that were stable in r²SCAN or might become so, and the hybrid hasn't tested any other charge. The valence-band top is the perfect cell's highest level, moved by r²SCAN's step from its k-point to the true top, and the gap of 2.9 eV is DD-RSH-CAM's by our DFT code. DD-RSH-CAM's share of exact exchange falls from 100% at short range to 21% at long range, which is the inverse of the crystal's electronic permittivity, and is half way between at 0.4 Å.", "As the Fermi level rises through the gap, the defect's charge goes from +1 to 0, then −1. (+1/0) lies 1.62 eV above the valence-band top and 1.25 eV below the conduction-band bottom. (0/−1) lies 2.28 eV above the valence-band top and 0.59 eV below the conduction-band bottom.", "Counting from the valence-band top, the study from r²SCAN's energies, in HSE06's gap of 2.3 eV, has (+1/0) at 1.27 eV; (0/−1) at 2.00 eV. That puts (+1/0) 1.03 eV and (0/−1) 0.30 eV below HSE06's conduction-band bottom.", "At a charge of +1, it has 4 Ba at 2.72 to 2.92 Å, where As had 8 Ba at 3.49 Å (of which 4 Ba are now 4.44 to 4.53 Å away), and lies 1.2 Å off the site. At a charge of 0, with one unpaired electron and 73% of the atoms' spin on one O and three Ba, it has 4 Ba at 2.56 to 2.88 Å, where As had 8 Ba at 3.49 Å (of which 4 Ba are now 4.64 to 4.91 Å away), and lies 1.8 Å off the site. At a charge of −1, it has 4 Ba at 2.48 to 3.12 Å and 1 B at 2.87 Å, where As had 8 Ba at 3.49 Å (of which 4 Ba are now 4.04 to 5.32 Å away), and lies 2.3 Å off the site.", "At a charge of −1 it has moved so far that it is really an interstitial beside a vacancy. Only the nearest neighbours are listed, so longer bonds may be left out."]}, "run_times": {"this_property": ["Our DFT code, r²SCAN DFPT permittivity and Born charges with their ground state (16 atoms, 50 k-points, further k-points of its own for the field's response): 34 s on 16 vCPUs (AMD EPYC).", "Our DFT code, RPA@r²SCAN dielectric matrix at one q-point with its ground state (16 atoms, 4 k-points, 1,539 empty bands, 150 eV screening cutoff): 44 s on 16 vCPUs (AMD EPYC).", "Our DFT code, DD-RSH-CAM single point (16 atoms, 32 k-points): 46 s on 16 vCPUs (AMD EPYC).", "Our DFT code, DD-RSH-CAM's screened stand-in single point with band energies (16 atoms, 32 k-points, bands at 1 k-point): 62 s on 16 vCPUs (AMD EPYC).", "Our DFT code, r²SCAN single point (16 atoms, 32 k-points): 8 s on 4 vCPUs (AMD EPYC).", "Our DFT code, HSE06 single point with band energies (16 atoms, 32 k-points, bands at 1 k-point): 52 s on 16 vCPUs (AMD EPYC).", "Our DFT code, r²SCAN single point with band energies (16 atoms, 81 k-points, bands at 4 k-points): 14 s on 4 vCPUs (AMD EPYC).", "Our DFT code, r²SCAN DFPT Γ-point phonons, permittivity and Born charges with their ground state (16 atoms, 50 k-points, further k-points of its own for the field's response): 59 s on 16 vCPUs (AMD EPYC).", "pydefect, finite-size charge corrections, 12 runs: 2 to 3 s each on 4 vCPUs, summing to 25 s.", "Its runs, timed or not, include those on the perfect crystal, and the semilocal search for the defect's structures."]}}